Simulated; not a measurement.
{"formula": "Na3SnSi3O9F", "space_group": "C2/m", "property": "elastic stiffness", "method": {"name": "r²SCAN, from the stresses under strains of about 1% with the atoms relaxed, at 0 K", "program": "dft", "known_error": "In our tests of r²SCAN on semiconductors and insulators without moments, the bulk modulus was typically 6% from the measured one (167 crystals), and the shear modulus 4%, mostly too high (57)."}, "notes": ["The constants are the independent ones, in Voigt's notation, with x along a and y in the plane of a and b.", "The first three moduli are a polycrystal's, as Hill's means of Reuss's and Voigt's bounds, and they give the sound speeds and the Debye temperature. The hydrostatic bulk modulus is a single crystal's, in the limit of zero pressure. The minimum conductivity is Cahill's estimate of what vibrations alone would carry in the same solid fully disordered, at high temperature, and isn't the crystal's.", "An elastically stable crystal can still have unstable vibrations.", "The values leave out spin–orbit coupling.", "The remaining notes are on the crystal's structure and ground state.", "The gap in r²SCAN is typically 20 to 30% too narrow, by our tests."], "caution": "Some of these results are doubtful; see the notes after them.", "values": {"bulk_modulus_GPa": 72.7, "shear_modulus_GPa": 26.0, "young_modulus_GPa": 69.7, "poisson_ratio": 0.34, "elastically_stable": true, "elastic_constants_GPa": {"C11": 127, "C12": 30.3, "C13": 52.8, "C22": 117, "C23": 46.1, "C33": 166, "C44": 6.1, "C55": 47.1, "C66": 30.7, "C15": 9.7, "C25": -4.0, "C35": -8.4, "C46": 5.6}, "density_g_per_cm3": 3.23, "hydrostatic_bulk_modulus_GPa": 71.0, "bulk_modulus_bounds_GPa": [71.0, 74.3], "shear_modulus_bounds_GPa": [16.5, 35.5], "universal_anisotropy_index": 5.8, "bulk_over_shear_modulus": 2.79, "young_moduli_along_x_y_z_GPa": [104, 102, 131], "linear_compressibilities_along_x_y_z_per_TPa": [5.34, 6.1, 2.63], "longitudinal_sound_speed_km_per_s": 5.77, "transverse_sound_speed_km_per_s": 2.84, "mean_sound_speed_km_per_s": 3.19, "debye_temperature_K": 402, "minimum_lattice_thermal_conductivity_W_per_m_K": 1.1}, "structure": {"cell": {"a": 10.561, "b": 13.98, "c": 6.527, "beta": 111.78}, "sites": [["Na", "4i", 0.0112, 0, 0.7626], ["Na", "8j", 0.2423, 0.1356, 0.5796], ["Sn", "4g", 0, 0.2238, 0], ["Si", "4h", 0, 0.2856, 0.5], ["Si", "8j", 0.2023, 0.3895, 0.8986], ["O", "4i", 0.3421, 0, 0.0915], ["O", "8j", 0.051, 0.2227, 0.3387], ["O", "8j", 0.1287, 0.3539, 0.6405], ["O", "8j", 0.1347, 0.114, 0.0364], ["O", "8j", 0.1496, 0.3245, 0.0549], ["F", "4i", 0.1491, 0, 0.5693]], "relaxed_in": "r²SCAN", "starting_structure": "a measured one from the Crystallography Open Database"}, "ground_state": {"method": "r²SCAN", "program": "dft", "energy_above_hull_meV_per_atom": 0, "magnetic_order": "none"}, "notes_on_the_results": {"notes": ["The crystal is so anisotropic that its polycrystal's shear modulus, and what follows from that, is only a rough guide."]}, "run_times": {"this_property": ["r²SCAN relaxation in a fixed cell for the elastic constants, 9 runs (34 atoms, 45 k-points): from 15 s (2 steps) to 36 s (5 steps) on 16 vCPUs (AMD EPYC), summing to 3.9 min."]}}